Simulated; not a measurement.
{"title": "Selective deposition: the packing of a layer of CF₃C₂H₄SH [3,3,3-trifluoropropanethiol] on amorphous Al₂O₃ with 7.2 OH per nm²", "series": [{"series": "Selective deposition: a layer of CF₃C₂H₄SH [3,3,3-trifluoropropanethiol] on each surface", "what_changes": "the surface"}, {"series": "Selective deposition: a layer of each inhibitor on amorphous Al₂O₃ with 7.2 OH per nm²", "what_changes": "the inhibitor"}], "layer": "a layer of C₃H₄SF₃ from CF₃C₂H₄SH, held by S–Al bonds, in place of some of the face's OH", "equation": "CF₃C₂H₄SH + OH* → C₃H₄SF₃* + H₂O", "notation": "A star marks what is bound to the surface.", "method": {"slab": "The slab was cut from a glass that the learned potential PET-MAD-S 1.6 quenched from the melt, and that r²SCAN+rVV10 relaxed to zero stress. Its lower part is held, and carries three split water molecules. That potential placed the water, and annealed the slab, and r²SCAN+rVV10 then chose among several forms. For this record DFT relaxed all but the 52 held atoms of the slab's 111 (Al₃₆H₁₄O₆₁), in a periodic cell of 10.36 by 10.70 Å at 90° (1.11 nm²) that is 30 Å high.", "dft": "Plane-wave PAW DFT, with a cutoff of 570 eV (around which the plane waves fade out), the Γ point alone, Gaussian smearing of 0.01 eV and a dipole correction. Each gas is one molecule in a box, at the same cutoff. Structures were converged on r²SCAN+rVV10's own forces, nearly always to 0.04 eV/Å, and to 0.1 unless a doubt says otherwise, by our optimiser, in which a learned potential only chooses the next point. Each energy is then a single point with a search for lower electronic states, magnetic ones included. The values in HSE06-D3(BJ), optB88-vdW, rev-vdW-DF2 and ωB97M-V are such single points on r²SCAN+rVV10's structures, and not those methods' own minima or saddles.", "form": "Its form is the product of a first reaction on the clean face: condensation of its S–H with the face's O–H group.", "search": "Molecules were added one at a time, from 333 starts in all, which the potential PET-MAD (PET-MAD-S 1.6, learned from r²SCAN without spin), with D3(BJ) added, relaxed and ranked. In that search each took the lowest site that was left, and the earlier ones kept theirs, though DFT may have preferred other sites at each coverage. The best were also annealed from 450 K with a second learned potential. At each listed coverage DFT took a few steps from the best few of each search, and relaxed the lowest. A lower packing may exist."}, "known_errors": ["This method's transition states missed our check against measurements: r²SCAN+rVV10 put 18 of 19, mostly of small molecules on silicon and metals, lower against the gas than experiments do, and was off by 0.38 eV on average (76% of their mean size, or 3.7 decades in a rate at 250 °C), and rev-vdW-DF2 by 0.30 eV (59%). A second check judged r²SCAN+rVV10's mean errors by pass marks that we fixed beforehand. Its measurements are mostly of small molecules, and its desorptions mostly of weakly bound ones, near 200 K. The 55 free-energy barriers to desorption from metals were 22% off, mostly too high, which passes, but is no better than guessing one value for all (rev-vdW-DF2 was 30% off, mostly too low, and misses). Without Au and Ag r²SCAN+rVV10's error is 32%, which would miss. The 31 on bare oxides and graphite were 18% off, which passes (rev-vdW-DF2 was 29% off, and misses). The 20 prefactors of desorption were 1.5 decades off, mostly too high, which only just passes, but is no better than guessing one value for all. The 16 free-energy barriers to a first reaction on metals were 26% off, mostly too low, which misses (rev-vdW-DF2 was 26% off, mostly too low, and misses). The 14 free-energy barriers to a layer's decomposition on metals were 51% off, mostly too high, which misses, and is no better than guessing one value for all (rev-vdW-DF2 was 50% off, and misses). The worst was four times too high, in a perfect layer that left its fragments no free site, and 3 more layers gave no value. The 10 chances that a precursor reacts at a collision were 4.2 decades off, too high in 8, which misses, and is no better than guessing one value for all (rev-vdW-DF2 was 4.0 decades off, too high in 8, and misses). About half of those references are our estimates from the dose that saturates a face, whereas the calculation is for its best site. The 12 chances that H₂ or CH₄ reacts at a collision with a metal were 1.6 decades off, too high in 12, which passes (rev-vdW-DF2 was 1.0 decades off, too high in 10, and passes). The 43 full layers' densities were 27% off, which misses. On metals the outcome was right for 42 of 43 molecules that react on heating, and 18 of 27 that leave whole, which misses. Another 5 of its slowest cases hadn't ended. No rate was checked for a precursor of Mo, Ru or Hf, on a native oxide, or for any precursor on a layer.", "Of 30 random early layers that were searched again, twice as hard and from another seed, 28 (nine on conductors) were compared in r²SCAN+rVV10, as the other two had since been given another form. The full layer's count changed in 10 (36%), by one molecule in seven and by two in three, so its density is rough. At the same coverage the mean energy of adding moved by 0.05 eV on average (4% of its mean size), either way. The first molecule's moved by over 0.1 eV in five, and by 0.69 eV (32%) at most.", "This is one patch of 1.1 nm² of one glass, whose sites differ from each other and from other patches'.", "Every molecule takes one form, that of the first on the clean face, and counts only if it lies about as close to the face as that. Later reactions, such as further bonds to the face or cross-links, are left out, as are the barriers to adding each molecule. The cell holds a whole number of molecules, so the density comes in steps of 0.90 per nm². A real layer has disorder and gaps that so small a cell can't show.", "Energies are electronic ones, extrapolated to no smearing, with no zero-point, thermal or entropy terms and no spin–orbit coupling. They hold for this slab and coverage, and the slab's size wasn't varied for this case.", "These are calculated steps on ideal slabs, and no forecast of whether or where a film grows, even where the methods agree. A rule that we built on such steps called 22 of 50 published cases of selective deposition rightly (44%), where always saying “no selectivity” gets 25.", "The Al₂O₃ slab isn't in its lowest form. The values here count from the slab as it was prepared, unless they say otherwise."], "coverages": {"about": "An energy of adding is the equation's, for each molecule that was added since the row before, and is negative where that is favourable. Heights are those of each molecule's top atom above the clean face's four highest heavy atoms. The hidden share and the widest opening (a circle's diameter) are of the molecules' van der Waals spheres, seen from straight above. The spacing is the mean distance to the nearest molecule's foot. Charges are Bader's, for each molecule's largest fragment. All but the energies are r²SCAN+rVV10's.", "in_order": [{"molecules": 0, "per_nm2": 0.0, "protons_on_the_face": {"O–H": 8}, "dipole_e_Å": -0.24, "levels_from_the_vacuum_eV": {"highest_filled": -6.73, "lowest_empty": -2.13}}, {"molecules": 1, "per_nm2": 0.9, "energy_of_adding_eV": {"r²SCAN+rVV10": -0.09, "rev-vdW-DF2": -0.05, "optB88-vdW": -0.17, "HSE06-D3(BJ)": -0.19, "ωB97M-V": -0.12}, "bonds_to_the_face": {"F–Al": {"for_each_molecule": 1.0, "mean_Å": 2.38}, "S–Al": {"for_each_molecule": 1.0, "mean_Å": 2.42}}, "heights_Å": [2.7], "spacing_Å": 10.4, "hidden_share": 0.29, "widest_opening_Å": 7.3, "charge_e": -0.78, "protons_on_the_face": {"O–H": 7}, "dipole_e_Å": -0.43, "levels_from_the_vacuum_eV": {"highest_filled": -5.83, "lowest_empty": -2.41}}, {"molecules": 2, "per_nm2": 1.8, "bonds_to_the_face": {"S–Al": {"for_each_molecule": 1.0, "mean_Å": 2.33}, "F–Al": {"for_each_molecule": 0.5, "mean_Å": 2.25}}, "heights_Å": [2.4, 2.6], "spacing_Å": 7.0, "hidden_share": 0.59, "widest_opening_Å": 3.4, "charge_e": -0.8, "protons_on_the_face": {"O–H": 6}, "dipole_e_Å": -0.6, "levels_from_the_vacuum_eV": {"highest_filled": -5.86, "lowest_empty": -2.67}}, {"molecules": 3, "per_nm2": 2.7, "is": "the full layer", "bonds_to_the_face": {"S–Al": {"for_each_molecule": 1.0, "mean_Å": 2.3}, "F–Al": {"for_each_molecule": 0.3, "mean_Å": 2.31}}, "heights_Å": [2.7, 4.2, 4.6], "spacing_Å": 4.3, "hidden_share": 0.76, "widest_opening_Å": 3.6, "charge_e": -0.77, "protons_on_the_face": {"O–H": 5}, "dipole_e_Å": -0.87, "levels_from_the_vacuum_eV": {"highest_filled": -6.43, "lowest_empty": -3.14}}, {"molecules": 4, "per_nm2": 3.6, "is": "one more than the full layer", "bonds_to_the_face": {"S–Al": {"for_each_molecule": 1.2, "mean_Å": 2.35}}, "heights_Å": [2.7, 4.1, 4.4, 4.6], "spacing_Å": 4.0, "hidden_share": 0.91, "widest_opening_Å": 1.9, "charge_e": -0.77, "protons_on_the_face": {"O–H": 4}, "dipole_e_Å": -1.03, "levels_from_the_vacuum_eV": {"highest_filled": -6.73, "lowest_empty": -3.38}}]}, "full_layer": {"criterion": "By our own criterion the layer is full once further molecules would each gain over 0.5 eV less than the first, on average. That is the least limit that we use.", "molecules": 3, "per_nm2": 2.7, "count_by_each_method_among_the_listed_coverages": {"r²SCAN+rVV10": 3, "rev-vdW-DF2": 3, "optB88-vdW": 4, "HSE06-D3(BJ)": 4, "ωB97M-V": 3}}, "values": [{"quantity": "the energy of adding the first molecule", "eV": {"r²SCAN+rVV10": -0.09, "rev-vdW-DF2": -0.05, "optB88-vdW": -0.17, "HSE06-D3(BJ)": -0.19, "ωB97M-V": -0.12}, "agreement": "The slab's 5 methods with dispersion agree on the sign, and span 0.14 eV, or 156% of r²SCAN+rVV10's value."}, {"quantity": "the mean energy of adding a molecule, up to the full layer", "eV": {"r²SCAN+rVV10": 0.0, "rev-vdW-DF2": 0.03, "optB88-vdW": -0.08, "HSE06-D3(BJ)": -0.14, "ωB97M-V": -0.04}, "agreement": "The slab's 5 methods with dispersion lie on both sides of zero, and span 0.17 eV."}], "structure": {"about": "The full layer as r²SCAN+rVV10 relaxed it, in Å, without the hydrogens on carbon. The vacuum lies along +z.", "cell_in_the_plane": [[10.36, 0.0], [-0.07, 10.7]], "molecules": ["F 8.95 5.54 20.95; C 9.74 5.63 19.87; F 9.19 6.57 19.06; F 10.93 6.13 20.28; C 9.89 4.31 19.17; C 10.81 4.41 17.96; S 11.07 2.76 17.21", "F 5.80 4.12 18.13; C 5.87 5.47 18.22; F 6.32 5.77 19.44; F 6.91 5.84 17.36; C 4.57 6.14 17.87; C 4.70 7.65 17.72; S 3.10 8.45 17.31", "F 11.65 9.77 21.41; C 11.20 10.41 20.31; F 10.59 11.55 20.74; F 12.27 10.80 19.60; C 10.26 9.55 19.52; C 9.81 10.25 18.25; S 8.34 9.42 17.51"], "atoms_of_the_face_that_they_are_bonded_to": "Al 2.90 8.33 14.92; Al 9.37 2.59 15.68; Al 8.06 10.77 15.77; Al 7.68 5.66 15.19"}, "notes_on_the_results": {"doubts": ["At 200 °C, with the inhibitor at 100 Pa and what it gives off at 0.1 Pa, this layer's free energy is about 0.2 eV a cell above that of a layer of 2 molecules, by r²SCAN+rVV10 and a lone molecule's thermal terms. So it would fill only with more of the inhibitor, or less of that gas."]}, "run_times": ["search for a layer's packing with the learned potential PET-MAD and D3(BJ), 6 runs (122 to 177 atoms): 526 to 912 s each on 32 vCPUs (AMD EPYC).", "r²SCAN+rVV10 relaxation, with the learned potential PET-MAD choosing the steps, 4 runs (111 to 138 atoms): 16 to 215 s each on 16 vCPUs (AMD EPYC, Intel Xeon).", "r²SCAN+rVV10 single point, with a search for lower electronic states, 10 runs (111 to 165 atoms): 38 to 216 s each on 16 vCPUs (AMD EPYC, Intel Xeon).", "anneals by molecular dynamics, and relaxations with a learned potential, and not DFT, 6 runs (120 to 165 atoms): 120 to 213 s each on one shared H100.", "r²SCAN+rVV10 start of a relaxation, with the learned potential PET-MAD choosing the steps, 30 runs (120 to 165 atoms): 36 to 205 s each on 16 vCPUs (AMD EPYC, Intel Xeon).", "r²SCAN+rVV10 relaxation of a molecule in the DFT code, with the learned potential PET-MAD choosing the steps, 2 runs (3 to 12 atoms): 16 to 67 s each on 8 vCPUs (AMD EPYC, Intel Xeon).", "r²SCAN+rVV10 single point of a molecule in the DFT code, with a search for lower electronic states, 2 runs (3 to 12 atoms): 46 to 92 s each on 8 vCPUs (Intel Xeon).", "search for a layer's weakest molecule with the learned potential PET-MAD and D3(BJ), 2 runs (144 to 155 atoms): 75 to 89 s each on 16 vCPUs (Intel Xeon).", "rev-vdW-DF2 single point, with a search for lower electronic states, 6 runs (111 to 147 atoms): 31 to 147 s each on 16 vCPUs (AMD EPYC, Intel Xeon).", "optB88-vdW single point, with a search for lower electronic states, 6 runs (111 to 147 atoms): 41 to 115 s each on 16 vCPUs (AMD EPYC, Intel Xeon).", "HSE06-D3(BJ) single point, with a search for lower electronic states, 6 runs (111 to 147 atoms): 131 to 415 s each on 16 vCPUs (AMD EPYC, Intel Xeon).", "ωB97M-V single point, with a search for lower electronic states, 6 runs (111 to 147 atoms): 491 to 1,521 s each on 16 vCPUs (AMD EPYC, Intel Xeon).", "rev-vdW-DF2 single point of a molecule in the DFT code, with a search for lower electronic states, 2 runs (3 to 12 atoms): 45 to 84 s each on 8 vCPUs (Intel Xeon).", "optB88-vdW single point of a molecule in the DFT code, with a search for lower electronic states, 2 runs (3 to 12 atoms): 35 to 73 s each on 8 vCPUs (Intel Xeon).", "HSE06-D3(BJ) single point of a molecule in the DFT code, with a search for lower electronic states, 2 runs (3 to 12 atoms): 39 to 96 s each on 8 vCPUs (Intel Xeon).", "ωB97M-V single point of a molecule in the DFT code, with a search for lower electronic states, 2 runs (3 to 12 atoms): 117 to 287 s each on 8 vCPUs (Intel Xeon)."]}